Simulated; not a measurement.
{"formula": "Na14Mg2Te9", "space_group": "P-3", "property": "point defect", "of": {"defect": "interstitial H"}, "method": {"name": "DD-RSH-CAM supercell at one k-point, with the atoms held where r²SCAN+rVV10 left them after a search in PBEsol, and corrected for its size", "program": "VASP 6.6.1, with our DFT code for the band gap and the permittivities, and pydefect 0.10.1 for the correction", "known_error": "Hydrogen's levels were 0.13 eV from measured ones on average in eight semiconductors, though in wide gaps it came out deep where a shallow state is also seen."}, "notes": ["Charges from +1 to −1 were calculated, in a supercell of 75 atoms whose images lie 15.1 Å apart. There, at one mean-value k-point, away from Γ, VASP relaxed eleven defect structures with PBEsol, and then, with r²SCAN+rVV10, the best at each charge that the defect held. A relaxation stops, often at its first step in the second functional, once it is predicted to gain under 4 meV more in the first or 8 meV in the second, and that gain is counted. One that runs out of steps may have up to 50 meV left. The size correction (after Kumagai and Oba) uses a static permittivity of 6.5 to 6.7 by axis.", "Only its likeliest places were calculated, so a lower one may have been missed. Only the nearest neighbours are listed, so longer bonds may be left out.", "The remaining notes are on the crystal's structure and ground state.", "The gap in r²SCAN+rVV10 is typically 20 to 30% too narrow, by our tests.", "With spin–orbit coupling a gap in r²SCAN+rVV10 is usually too narrow, so it needn't be nearer the real one than the gap without."], "caution": "The crystal's structure or ground state is in some doubt; see the notes after the results.", "values": {"host_band_gap_eV": 4.02, "stable_charges": [1, -1], "transition_levels": [{"charges": "+1/-1", "above_valence_band_eV": 2.34, "below_conduction_band_eV": 1.68}]}, "structure": {"cell": {"a": 8.786, "c": 12.303}, "sites": [["Na", "2c", 0, 0, 0.251], ["Na", "6g", 0.0241, 0.3498, 0.0891], ["Na", "6g", 0.0538, 0.682, 0.4078], ["Mg", "2d", "1/3", "2/3", 0.7422], ["Te", "1a", 0, 0, 0], ["Te", "2d", "1/3", "2/3", 0.9715], ["Te", "6g", 0.0465, 0.6938, 0.6629]], "relaxed_in": "r²SCAN+rVV10", "starting_structure": "a calculated one from the Alexandria database"}, "ground_state": {"method": "r²SCAN+rVV10", "program": "our DFT code", "energy_above_hull_meV_per_atom": 7, "magnetic_order": "none"}, "notes_on_the_results": {"notes": ["VASP then ran DD-RSH-CAM on three of the defect's structures and on the perfect cell, with the atoms held. Those are the states that were stable in r²SCAN or might become so, and the hybrid hasn't tested any other charge. The valence-band top is the perfect cell's highest level, moved by r²SCAN's step from its k-point to the true top, and the gap of 4.0 eV is DD-RSH-CAM's by our DFT code. These values leave out spin–orbit coupling, which narrows the ground state's gap by 0.23 eV. DD-RSH-CAM's share of exact exchange falls from 100% at short range to 26% at long range, which is the inverse of the crystal's electronic permittivity, and is half way between at 0.5 Å.", "As the Fermi level rises through the gap, the defect's charge goes from +1 to −1. (+1/−1) lies 2.34 eV above the valence-band top and 1.68 eV below the conduction-band bottom. It takes more than one electron at once (negative U), and there the charge 0 lies 0.38 eV higher.", "Counting from the valence-band top, the study from r²SCAN+rVV10's energies, in HSE06's gap of 3.0 eV, has (+1/−1) at 1.68 eV. That puts (+1/−1) 1.35 eV below HSE06's conduction-band bottom.", "At a charge of +1, it has 1 Te at 1.68 Å. At a charge of −1, it has 3 Na at 2.18 Å.", "The remaining notes are on the crystal's structure and ground state.", "The ground state's band edges weren't searched for again with spin–orbit coupling, so its gap with that may be too wide."]}, "run_times": {"this_property": ["Our DFT code, r²SCAN DFPT permittivity and Born charges with their ground state (25 atoms, 18 k-points, further k-points of its own for the field's response): 67 s on 16 vCPUs (Intel Xeon).", "Our DFT code, RPA@r²SCAN dielectric matrix at one q-point with its ground state (25 atoms, 1 k-point, 3,431 empty bands, 100 eV screening cutoff): 4.2 min on 16 vCPUs (Intel Xeon).", "Our DFT code, DD-RSH-CAM single point (25 atoms, 18 k-points): 3.7 min on 32 vCPUs (Intel Xeon).", "Our DFT code, DD-RSH-CAM's screened stand-in single point with band energies (25 atoms, 18 k-points, bands at 2 k-points): 4.2 min on 32 vCPUs (Intel Xeon).", "Our DFT code, r²SCAN single point (25 atoms, 18 k-points): 22 s on 4 vCPUs (Intel Xeon).", "Our DFT code, r²SCAN single point (25 atoms, 48 k-points): 14 s on 16 vCPUs (Intel Xeon).", "Our DFT code, r²SCAN single point with band energies, 3 runs (25 atoms): from 15 s (24 k-points, bands at 4 k-points) to 28 s (18 k-points, bands at 37 k-points) on 16 vCPUs (Intel Xeon), summing to 67 s.", "Our DFT code, HSE06 single point with band energies (25 atoms, 18 k-points, bands at 2 k-points): 3.5 min on 32 vCPUs (Intel Xeon).", "Our DFT code, r²SCAN DFPT Γ-point phonons, permittivity and Born charges with their ground state (25 atoms, 18 k-points, further k-points of its own for the field's response): 3.1 min on 16 vCPUs (Intel Xeon).", "pydefect, finite-size charge corrections, 13 runs: 2 to 3 s each on 4 vCPUs, summing to 31 s.", "Its runs, timed or not, include those on the perfect crystal, and the semilocal search for the defect's structures."]}}